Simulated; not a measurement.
{"material": "TaNi₃ on ZnSe(110)", "family": "metallic compounds on III–V and II–VI semiconductors", "design": {"semiconductor": "ZnSe", "face": "(110)", "contact": "TaNi3"}, "name": "TaNi₃ on ZnSe(110)", "semiconductor": "ZnSe", "semiconductor_face": "(110)", "contact": "TaNi3", "contact_structure": "relaxed from COD 1522612", "contact_space_group": "I4/mmm", "spin": "none, so any magnetic order is left out", "terminating_element": null, "segregated_element": null, "method": "Periodic cells of alternating semiconductor and contact, each with two interfaces and its own orientation of the contact, which takes the strain. The learned potential PET-MAD chose each cell's endings and arrangement. Our DFT code then relaxed all but the semiconductor's middle in r²SCAN (PAW, 480 eV). A barrier joins r²SCAN's Fermi level to the bulk's HSE06 band edges through the electrostatic potential in that middle, with spin–orbit coupling in the valence edge. It and the interface energy are means of the cell's two interfaces. The interface energy is against the bulk semiconductor and the strained contact, whose strain energy is the learned potential's, at the chemical potentials given, and against the pure element for any added atoms. A relaxation has settled once its forces are under 0.12 eV/Å and the next step promises under 0.03 eV, or once they are under 0.35 eV/Å and two steps have gained under 0.03 eV.", "check_against_measurements": {"summary": "This method failed its comparison with measurements on such contacts. Against 47 published barriers of cleanly laid contacts on III–V crystals, nearly all pure metals and two on an antimony-covered face, it was 0.30 eV off (root mean square), and 0.19 eV too low on average. The difference between two contacts on one crystal was 0.22 eV off, which is worse than the 0.17 eV of predicting none, though the difference between two semiconductors under one metal did beat that. These compounds, the ordered alloys and interface energies are unchecked. So these values are this method's, and aren't known to be a real contact's.", "properties": {}}, "notes": ["every interface is clean and at 0 K; the search lets the outer 3 to 4 Å of each crystal mix, which for a reactive metal can take up most or all of the contact, as that may be only 11 Å thick", "the search is short and can miss the lowest arrangement, and the barriers have no image lowering or band bending", "the k-mesh is shifted to leave out the zone's centre, so states at a band's very edge aren't sampled; a negative barrier means that the Fermi level lies in the band, and its size is rough", "VASP supplied the band edges' small steps from the k-mesh to the true extrema, and the spin–orbit shift", "the comparison with measurements above has no II–VI crystal; in a separate one, electron barriers on ZnS, ZnTe and CdTe were nearly 0.4 eV too low"], "caution": "Some of these results are doubtful; see the notes after them.", "electron_barrier_eV": 0.81, "hole_barrier_eV": 1.48, "hse06_band_gap_eV": 2.29, "interface_energy_J_per_m2": 1.41, "values_are": "means over the cells", "cells_without_a_result": 0, "barrier_standard_error_eV": 0.11, "barrier_standard_error_is": "from these cells' scatter", "chemical_potentials_against_the_elements_eV": {"Zn": -0.85, "Se": -0.85, "Ta": -0.68, "Ni": -0.23}, "cells": [{"contact_face": "(101)", "contact_strains_percent": [5.0, -2.8], "area_angstrom2": 45.4, "formula": "Ni41Se29Ta12Zn24", "electron_barrier_eV": 1.02, "hole_barrier_eV": 1.27, "interface_energy_J_per_m2": 1.42, "k_mesh": [4, 4, 1], "largest_force_eV_per_angstrom": 0.052, "relaxation_settled": true, "thickest_mixed_layer_angstrom": 0.0, "contact_atoms": 53, "contact_atoms_over_3.6_angstrom_from_the_semiconductors": 33, "structure_from_the_learned_potential": {"lattice_angstrom": [[4.007, 5.667, 0.0], [-4.007, 5.667, 0.0], [0.858, -0.007, 41.792]], "species": ["Ni", "Ni", "Ni", "Ta", "Ta", "Ta", "Ni", "Ni", "Ni", "Ni", "Ni", "Ni", "Ni", "Ni", "Se", "Se", "Se", "Se", "Se", "Zn", "Zn", "Se", "Se", "Zn", "Zn", "Zn", "Zn", "Se", "Se", "Se", "Se", "Zn", "Zn", "Se", "Se", "Zn", "Zn", "Se", "Se", "Zn", "Zn", "Se", "Se", "Zn", "Zn", "Se", "Se", "Zn", "Zn", "Se", "Se", "Zn", "Zn", "Se", "Se", "Zn", "Zn", "Se", "Se", "Zn", "Zn", "Zn", "Zn", "Se", "Se", "Se", "Se", "Ni", "Ni", "Ni", "Ni", "Ni", "Ni", "Ta", "Ta", "Ta", "Ni", "Ni", "Ni", "Ni", "Ni", "Ni", "Ni", "Ni", "Ni", "Ta", "Ta", "Ta", "Ni", "Ni", "Ni", "Ni", "Ni", "Ni", "Ni", "Ni", "Ni", "Ta", "Ta", "Ta", "Ni", "Ni", "Ni", "Ni", "Ni", "Ni"], "cartesian_positions_angstrom": [[2.027, 6.599, -18.908], [-1.981, 4.683, -18.904], [-1.976, 8.476, -18.884], [-0.385, 6.575, -18.086], [-0.381, 10.377, -18.072], [-0.345, 2.809, -18.033], [1.212, 8.476, -17.368], [1.199, 4.686, -17.327], [-2.802, 6.601, -17.3], [-1.192, 4.683, -16.485], [2.817, 6.612, -16.49], [-1.199, 8.469, -16.44], [0.442, 6.559, -15.733], [0.445, 10.386, -15.719], [2.129, 4.745, -15.188], [-1.857, 6.54, -15.137], [1.833, 8.461, -15.144], [-0.0, 4.372, -12.177], [0.007, 10.043, -12.146], [-1.997, 3.224, -11.584], [2.001, 3.23, -11.58], [2.001, 7.084, -10.01], [-1.999, 7.086, -10.009], [0.001, 5.65, -10.098], [0.003, 11.331, -10.081], [2.006, 8.511, -7.996], [-2.002, 8.512, -7.995], [0.001, 4.27, -8.035], [0.001, 9.937, -8.031], [-2.004, 7.084, -6.011], [2.004, 7.084, -6.011], [0.0, 0.0, -6.011], [0.0, 5.667, -6.011], [0.0, 9.918, -4.007], [0.0, 4.25, -4.007], [-2.004, 8.501, -4.007], [-2.004, 2.834, -4.007], [-2.004, 7.084, -2.004], [2.004, 7.084, -2.004], [0.0, 0.0, -2.004], [0.0, 5.667, -2.004], [0.0, 9.918, 0.0], [0.0, 4.25, 0.0], [-2.004, 8.501, 0.0], [-2.004, 2.834, 0.0], [-2.004, 7.084, 2.004], [2.004, 7.084, 2.004], [0.0, 0.0, 2.004], [0.0, 5.667, 2.004], [0.0, 9.918, 4.007], [0.0, 4.25, 4.007], [2.004, 2.834, 4.007], [-2.004, 2.834, 4.007], [-2.004, 7.084, 6.011], [2.004, 7.084, 6.011], [0.0, 0.0, 6.011], [0.0, 5.667, 6.011], [0.008, 9.855, 7.949], [-0.007, 4.245, 7.99], [2.025, 8.469, 8.053], [-2.022, 8.462, 8.073], [-0.02, 5.924, 9.722], [0.029, 11.331, 9.862], [2.079, 7.057, 10.116], [-2.07, 7.159, 10.188], [0.07, 9.419, 11.54], [0.119, 4.444, 11.826], [-2.003, 8.436, 12.407], [2.033, 6.632, 12.543], [-2.092, 4.69, 12.596], [-0.463, 6.495, 13.356], [-0.445, 2.785, 13.404], [-0.472, 10.461, 13.455], [1.105, 8.427, 14.03], [-2.866, 6.612, 14.105], [1.164, 4.715, 14.164], [-1.263, 8.449, 14.902], [2.745, 6.622, 14.931], [-1.28, 4.672, 14.966], [0.342, 6.59, 15.716], [0.365, 2.807, 15.741], [0.355, 10.361, 15.737], [1.962, 8.468, 16.491], [-2.038, 6.58, 16.508], [1.984, 4.695, 16.543], [-0.419, 8.474, 17.316], [-0.416, 0.917, 17.328], [-0.421, 4.69, 17.326], [1.193, 6.584, 18.113], [-2.813, 4.69, 18.116], [1.197, 2.803, 18.125], [-1.192, 2.804, 18.917], [-1.191, 6.583, 18.913], [2.821, 4.694, 18.924], [0.433, 8.469, 19.719], [0.436, 0.915, 19.73], [0.435, 4.689, 19.726], [-1.96, 8.47, 20.517], [2.042, 6.582, 20.513], [-1.964, 4.692, 20.515], [-0.35, 6.578, 21.307], [-0.347, 10.362, 21.315], [-0.336, 2.802, 21.337], [1.265, 8.472, 22.11], [-2.727, 6.586, 22.136], [1.274, 4.687, 22.124]]}, "structure_relaxed_in_r2scan": {"lattice_angstrom": [[4.007, 5.667, 0.0], [-4.007, 5.667, 0.0], [0.908, -0.008, 41.785]], "species": ["Ni", "Ni", "Ni", "Ta", "Ta", "Ta", "Ni", "Ni", "Ni", "Ni", "Ni", "Ni", "Ni", "Ni", "Se", "Se", "Se", "Se", "Se", "Zn", "Zn", "Se", "Se", "Zn", "Zn", "Zn", "Zn", "Se", "Se", "Se", "Se", "Zn", "Zn", "Se", "Se", "Zn", "Zn", "Se", "Se", "Zn", "Zn", "Se", "Se", "Zn", "Zn", "Se", "Se", "Zn", "Zn", "Se", "Se", "Zn", "Zn", "Se", "Se", "Zn", "Zn", "Se", "Se", "Zn", "Zn", "Zn", "Zn", "Se", "Se", "Se", "Se", "Ni", "Ni", "Ni", "Ni", "Ni", "Ni", "Ta", "Ta", "Ta", "Ni", "Ni", "Ni", "Ni", "Ni", "Ni", "Ni", "Ni", "Ni", "Ta", "Ta", "Ta", "Ni", "Ni", "Ni", "Ni", "Ni", "Ni", "Ni", "Ni", "Ni", "Ta", "Ta", "Ta", "Ni", "Ni", "Ni", "Ni", "Ni", "Ni"], "cartesian_positions_angstrom": [[2.024, 6.6, -18.919], [-1.983, 4.686, -18.916], [-1.977, 8.479, -18.883], [-0.371, 6.581, -18.091], [-0.364, 10.374, -18.077], [-0.333, 2.811, -18.038], [1.218, 8.478, -17.355], [1.198, 4.687, -17.34], [-2.803, 6.608, -17.308], [-1.199, 4.699, -16.521], [2.809, 6.599, -16.525], [-1.154, 8.47, -16.425], [0.468, 6.559, -15.715], [0.474, 10.385, -15.699], [2.136, 4.746, -15.206], [-1.858, 6.542, -15.155], [1.86, 8.455, -15.14], [-0.008, 4.37, -12.168], [-0.001, 10.042, -12.145], [-2.004, 3.217, -11.578], [1.996, 3.228, -11.57], [1.997, 7.083, -9.997], [-2.005, 7.086, -9.997], [-0.006, 5.649, -10.103], [-0.004, 11.33, -10.087], [2.002, 8.513, -7.993], [-2.003, 8.514, -7.992], [-0.001, 4.273, -8.034], [-0.0, 9.942, -8.03], [-2.004, 7.084, -6.011], [2.004, 7.084, -6.011], [0.0, 0.0, -6.011], [0.0, 5.667, -6.011], [0.0, 9.918, -4.007], [0.0, 4.25, -4.007], [-2.004, 8.501, -4.007], [-2.004, 2.834, -4.007], [-2.004, 7.084, -2.004], [2.004, 7.084, -2.004], [0.0, 0.0, -2.004], [0.0, 5.667, -2.004], [0.0, 9.918, 0.0], [0.0, 4.25, 0.0], [-2.004, 8.501, 0.0], [-2.004, 2.834, 0.0], [-2.004, 7.084, 2.004], [2.004, 7.084, 2.004], [0.0, 0.0, 2.004], [0.0, 5.667, 2.004], [0.0, 9.918, 4.007], [0.0, 4.25, 4.007], [2.004, 2.834, 4.007], [-2.004, 2.834, 4.007], [-2.004, 7.084, 6.011], [2.004, 7.084, 6.011], [0.0, 0.0, 6.011], [0.0, 5.667, 6.011], [0.004, 9.856, 7.939], [-0.019, 4.254, 7.988], [2.02, 8.471, 8.051], [-2.034, 8.473, 8.08], [-0.044, 5.953, 9.713], [0.018, 11.326, 9.87], [2.068, 7.059, 10.086], [-2.095, 7.18, 10.183], [0.058, 9.433, 11.532], [0.072, 4.543, 11.86], [-2.011, 8.463, 12.474], [1.997, 6.628, 12.542], [-2.125, 4.688, 12.615], [-0.497, 6.467, 13.365], [-0.468, 2.806, 13.415], [-0.478, 10.447, 13.469], [1.08, 8.414, 14.042], [-2.893, 6.614, 14.115], [1.167, 4.693, 14.21], [-1.271, 8.435, 14.94], [2.723, 6.618, 14.939], [-1.287, 4.656, 14.991], [0.334, 6.579, 15.731], [0.353, 2.8, 15.752], [0.344, 10.353, 15.748], [1.952, 8.462, 16.502], [-2.05, 6.575, 16.52], [1.979, 4.691, 16.568], [-0.417, 8.463, 17.334], [-0.419, 0.916, 17.338], [-0.424, 4.688, 17.342], [1.197, 6.584, 18.124], [-2.812, 4.69, 18.126], [1.199, 2.8, 18.133], [-1.181, 2.804, 18.924], [-1.183, 6.579, 18.917], [2.838, 4.692, 18.932], [0.455, 8.47, 19.726], [0.458, 0.917, 19.736], [0.456, 4.692, 19.728], [-1.936, 8.47, 20.518], [2.068, 6.58, 20.511], [-1.939, 4.692, 20.512], [-0.321, 6.582, 21.299], [-0.317, 10.358, 21.31], [-0.305, 2.803, 21.328], [1.306, 8.471, 22.111], [-2.686, 6.585, 22.135], [1.314, 4.688, 22.119]]}}, {"contact_face": "(112)", "contact_strains_percent": [3.1, -3.7], "area_angstrom2": 90.8, "formula": "Ni84Se58Ta28Zn53", "electron_barrier_eV": 0.68, "hole_barrier_eV": 1.61, "interface_energy_J_per_m2": 1.4, "rough_electron_barriers_at_the_semiconductors_upper_and_lower_faces_from_the_field_in_its_middle_eV": [0.51, 0.85], "k_mesh": [4, 2, 1], "largest_force_eV_per_angstrom": 0.075, "relaxation_settled": true, "thickest_mixed_layer_angstrom": 0.0, "contact_atoms": 112, "contact_atoms_over_3.6_angstrom_from_the_semiconductors": 81, "structure_from_the_learned_potential": {"lattice_angstrom": [[4.007, 5.667, 0.0], [-12.022, 5.667, 0.0], [2.64, -3.94, 42.959]], "species": ["Ta", "Ta", "Ta", "Ni", "Ni", "Ta", "Ni", "Ni", "Ni", "Ni", "Ni", "Ni", "Ni", "Ni", "Ni", "Ni", "Ni", "Ni", "Ni", "Ni", "Ni", "Ni", "Ni", "Ni", "Ta", "Ni", "Ni", "Ta", "Ta", "Ni", "Ta", "Ni", "Se", "Se", "Se", "Zn", "Zn", "Se", "Se", "Se", "Se", "Se", "Zn", "Zn", "Se", "Zn", "Zn", "Se", "Se", "Se", "Zn", "Se", "Zn", "Zn", "Zn", "Zn", "Zn", "Zn", "Zn", "Se", "Se", "Se", "Se", "Se", "Se", "Se", "Se", "Zn", "Zn", "Zn", "Zn", "Se", "Se", "Se", "Se", "Zn", "Zn", "Zn", "Zn", "Se", "Se", "Se", "Se", "Zn", "Zn", "Zn", "Zn", "Se", "Se", "Se", "Se", "Zn", "Zn", "Zn", "Zn", "Se", "Se", "Se", "Se", "Zn", "Zn", "Zn", "Zn", "Se", "Se", "Se", "Se", "Zn", "Zn", "Zn", "Zn", "Se", "Se", "Se", "Se", "Zn", "Zn", "Zn", "Zn", "Se", "Se", "Se", "Se", "Zn", "Zn", "Zn", "Zn", "Zn", "Zn", "Zn", "Zn", "Se", "Se", "Se", "Se", "Se", "Se", "Zn", "Zn", "Zn", "Se", "Se", "Se", "Ni", "Ta", "Ni", "Ta", "Ni", "Ta", "Ta", "Ni", "Ni", "Ni", "Ni", "Ni", "Ni", "Ni", "Ni", "Ni", "Ni", "Ni", "Ni", "Ni", "Ni", "Ni", "Ni", "Ni", "Ni", "Ni", "Ta", "Ni", "Ta", "Ta", "Ta", "Ni", "Ni", "Ni", "Ni", "Ni", "Ni", "Ni", "Ni", "Ni", "Ta", "Ta", "Ta", "Ta", "Ni", "Ni", "Ni", "Ni", "Ni", "Ni", "Ni", "Ni", "Ni", "Ni", "Ni", "Ni", "Ta", "Ta", "Ta", "Ta", "Ni", "Ni", "Ni", "Ni", "Ni", "Ni", "Ni", "Ni", "Ni", "Ni", "Ni", "Ni", "Ta", "Ta", "Ta", "Ta", "Ni", "Ni", "Ni", "Ni"], "cartesian_positions_angstrom": [[-9.684, 9.102, -18.268], [-2.685, 1.961, -18.293], [-3.7, 6.206, -18.289], [-0.195, 2.676, -18.276], [-7.125, 9.831, -18.246], [-8.663, 4.848, -18.231], [-6.184, 5.519, -18.227], [-1.905, 4.476, -18.287], [3.116, 5.916, -18.264], [0.536, 5.204, -18.281], [-2.917, 8.707, -18.259], [-4.471, 3.719, -18.269], [-5.441, 8.008, -18.237], [-10.431, 6.646, -18.198], [-7.905, 7.351, -18.177], [-1.192, 6.948, -18.181], [0.692, 3.727, -16.318], [-8.466, 10.21, -16.292], [-3.419, 4.751, -16.297], [-4.368, 9.072, -16.235], [-1.668, 3.15, -16.258], [-7.588, 5.896, -16.168], [-5.169, 6.532, -16.193], [-2.829, 7.234, -16.205], [-5.891, 4.004, -16.151], [-10.07, 5.208, -16.119], [-3.99, 2.337, -16.168], [-6.799, 8.429, -16.117], [-0.989, 5.572, -16.136], [1.576, 6.071, -16.111], [0.083, 1.306, -16.042], [-9.355, 7.802, -16.025], [2.136, 4.06, -14.667], [-1.862, 1.889, -14.38], [-1.521, 7.675, -14.292], [-8.457, 4.772, -14.221], [-3.98, 5.707, -14.214], [-10.298, 6.56, -14.14], [-6.397, 6.938, -14.049], [-0.016, 4.399, -12.148], [-3.931, 4.441, -12.089], [-8.005, 9.966, -12.029], [-1.922, 2.989, -11.952], [-5.9, 2.966, -11.961], [-8.079, 4.066, -11.972], [-6.185, 8.468, -11.833], [1.96, 3.147, -11.658], [-2.013, 1.434, -10.079], [-1.946, 7.14, -10.042], [-10.04, 7.057, -10.008], [0.002, 5.637, -10.069], [-6.043, 6.978, -9.966], [-8.068, 5.621, -10.014], [-8.033, 11.303, -10.029], [-3.947, 5.729, -9.997], [-1.983, 2.817, -8.033], [-6.044, 8.485, -8.002], [-10.022, 8.492, -8.0], [-1.984, 8.519, -8.001], [-3.978, 4.262, -8.033], [0.005, 4.258, -8.03], [-8.035, 4.218, -8.012], [-8.029, 9.916, -8.003], [-6.011, 7.084, -6.011], [-2.004, 7.084, -6.011], [-10.018, 7.084, -6.011], [-2.004, 1.417, -6.011], [-8.014, 5.667, -6.011], [-4.007, 5.667, -6.011], [-8.014, 11.334, -6.011], [0.0, 5.667, -6.011], [-8.014, 4.25, -4.007], [-4.007, 4.25, -4.007], [-8.014, 9.918, -4.007], [0.0, 4.25, -4.007], [-6.011, 8.501, -4.007], [-2.004, 8.501, -4.007], [-10.018, 8.501, -4.007], [-2.004, 2.834, -4.007], [-6.011, 7.084, -2.004], [-2.004, 7.084, -2.004], [-10.018, 7.084, -2.004], [-2.004, 1.417, -2.004], [-8.014, 5.667, -2.004], [-4.007, 5.667, -2.004], [0.0, 0.0, -2.004], [0.0, 5.667, -2.004], [-8.014, 4.25, 0.0], [-4.007, 4.25, 0.0], [-8.014, 9.918, 0.0], [0.0, 4.25, 0.0], [-6.011, 8.501, 0.0], [-2.004, 8.501, 0.0], [-10.018, 8.501, 0.0], [-2.004, 2.834, 0.0], [-6.011, 7.084, 2.004], [-2.004, 7.084, 2.004], [-10.018, 7.084, 2.004], [-2.004, 1.417, 2.004], [-8.014, 5.667, 2.004], [-4.007, 5.667, 2.004], [-8.014, 11.334, 2.004], [0.0, 5.667, 2.004], [-8.014, 4.25, 4.007], [-4.007, 4.25, 4.007], [-8.014, 9.918, 4.007], [0.0, 4.25, 4.007], [-6.011, 8.501, 4.007], [-2.004, 8.501, 4.007], [2.004, 2.834, 4.007], [-2.004, 2.834, 4.007], [-6.011, 7.084, 6.011], [-2.004, 7.084, 6.011], [-10.018, 7.084, 6.011], [-2.004, 1.417, 6.011], [-8.014, 5.667, 6.011], [-4.007, 5.667, 6.011], [-8.014, 11.334, 6.011], [0.0, 5.667, 6.011], [-8.059, 4.188, 7.98], [-8.062, 9.895, 8.01], [-3.982, 4.253, 8.048], [0.06, 4.266, 8.05], [-6.094, 8.539, 7.925], [-1.988, 8.544, 7.967], [-1.936, 2.87, 7.982], [-10.026, 8.389, 8.114], [-4.078, 5.923, 9.792], [-7.836, 11.38, 9.881], [-8.187, 5.636, 9.877], [0.098, 5.791, 9.948], [-6.214, 7.092, 9.903], [-1.806, 1.403, 9.94], [-1.97, 7.144, 9.971], [-9.992, 7.166, 10.261], [-7.984, 4.222, 12.08], [-0.274, 4.629, 12.186], [-0.962, 2.162, 12.165], [-6.909, 7.054, 12.266], [-2.279, 7.946, 12.281], [-4.262, 5.946, 12.35], [-3.613, 2.5, 12.411], [-8.107, 10.511, 12.428], [-8.229, 5.541, 14.1], [0.989, 5.877, 14.12], [0.267, 3.297, 14.124], [-4.99, 8.666, 14.18], [-0.464, 0.822, 14.117], [-9.968, 7.262, 14.193], [-3.992, 4.342, 14.244], [-1.518, 5.123, 14.228], [-9.31, 9.71, 14.205], [-6.692, 10.449, 14.23], [-5.748, 6.221, 14.258], [-6.514, 3.756, 14.263], [-7.512, 8.059, 14.271], [-3.245, 6.892, 14.309], [-0.835, 7.565, 14.331], [-2.185, 2.595, 14.326], [0.557, 1.921, 16.223], [1.295, 4.408, 16.194], [-9.704, 5.838, 16.209], [-8.0, 4.072, 16.282], [-0.419, 6.182, 16.287], [-9.0, 8.309, 16.276], [-5.443, 4.783, 16.313], [-2.952, 5.473, 16.314], [-1.945, 1.202, 16.292], [-6.428, 9.03, 16.304], [-7.216, 6.557, 16.271], [-4.702, 7.257, 16.302], [-1.186, 3.718, 16.306], [-2.214, 7.988, 16.34], [-8.213, 10.776, 16.295], [-3.689, 2.986, 16.341], [-6.168, 7.612, 18.397], [-11.184, 6.192, 18.361], [-0.152, 4.78, 18.393], [-5.156, 3.373, 18.426], [-7.925, 9.372, 18.384], [-0.906, 2.288, 18.383], [-1.9, 6.548, 18.414], [-6.918, 5.131, 18.396], [-5.413, 10.094, 18.4], [1.582, 3.001, 18.374], [0.602, 7.248, 18.408], [-4.404, 5.84, 18.419], [-8.677, 6.893, 18.379], [2.348, 5.466, 18.377], [-2.647, 4.063, 18.416], [-3.664, 8.32, 18.426], [-8.381, 5.496, 20.492], [2.625, 4.066, 20.476], [-2.378, 2.654, 20.505], [-3.368, 6.918, 20.52], [-10.14, 7.253, 20.471], [0.883, 5.835, 20.493], [-4.114, 4.431, 20.522], [-5.122, 8.68, 20.503], [-7.634, 7.963, 20.485], [-0.623, 0.877, 20.481], [-1.616, 5.134, 20.506], [-6.618, 3.725, 20.515], [-6.882, 10.441, 20.479], [0.134, 3.353, 20.485], [-0.858, 7.614, 20.518], [-5.864, 6.2, 20.513], [-6.596, 9.04, 22.576], [0.421, 1.948, 22.578], [-0.581, 6.201, 22.605], [-5.578, 4.805, 22.627], [-8.353, 10.798, 22.583], [-1.333, 3.714, 22.593], [-2.317, 7.992, 22.634], [-7.338, 6.57, 22.601], [-9.846, 5.837, 22.575], [1.163, 4.413, 22.58], [-3.838, 3.013, 22.622], [-4.817, 7.283, 22.619], [-9.106, 8.319, 22.58], [-2.096, 1.22, 22.583], [-3.068, 5.495, 22.616], [-8.075, 4.082, 22.609]]}, "structure_relaxed_in_r2scan": {"lattice_angstrom": [[4.007, 5.667, 0.0], [-12.022, 5.667, 0.0], [2.633, -3.877, 42.971]], "species": ["Ta", "Ta", "Ta", "Ni", "Ni", "Ta", "Ni", "Ni", "Ni", "Ni", "Ni", "Ni", "Ni", "Ni", "Ni", "Ni", "Ni", "Ni", "Ni", "Ni", "Ni", "Ni", "Ni", "Ni", "Ta", "Ni", "Ni", "Ta", "Ta", "Ni", "Ta", "Ni", "Se", "Se", "Se", "Zn", "Zn", "Se", "Se", "Se", "Se", "Se", "Zn", "Zn", "Se", "Zn", "Zn", "Se", "Se", "Se", "Zn", "Se", "Zn", "Zn", "Zn", "Zn", "Zn", "Zn", "Zn", "Se", "Se", "Se", "Se", "Se", "Se", "Se", "Se", "Zn", "Zn", "Zn", "Zn", "Se", "Se", "Se", "Se", "Zn", "Zn", "Zn", "Zn", "Se", "Se", "Se", "Se", "Zn", "Zn", "Zn", "Zn", "Se", "Se", "Se", "Se", "Zn", "Zn", "Zn", "Zn", "Se", "Se", "Se", "Se", "Zn", "Zn", "Zn", "Zn", "Se", "Se", "Se", "Se", "Zn", "Zn", "Zn", "Zn", "Se", "Se", "Se", "Se", "Zn", "Zn", "Zn", "Zn", "Se", "Se", "Se", "Se", "Zn", "Zn", "Zn", "Zn", "Zn", "Zn", "Zn", "Zn", "Se", "Se", "Se", "Se", "Se", "Se", "Zn", "Zn", "Zn", "Se", "Se", "Se", "Ni", "Ta", "Ni", "Ta", "Ni", "Ta", "Ta", "Ni", "Ni", "Ni", "Ni", "Ni", "Ni", "Ni", "Ni", "Ni", "Ni", "Ni", "Ni", "Ni", "Ni", "Ni", "Ni", "Ni", "Ni", "Ni", "Ta", "Ni", "Ta", "Ta", "Ta", "Ni", "Ni", "Ni", "Ni", "Ni", "Ni", "Ni", "Ni", "Ni", "Ta", "Ta", "Ta", "Ta", "Ni", "Ni", "Ni", "Ni", "Ni", "Ni", "Ni", "Ni", "Ni", "Ni", "Ni", "Ni", "Ta", "Ta", "Ta", "Ta", "Ni", "Ni", "Ni", "Ni", "Ni", "Ni", "Ni", "Ni", "Ni", "Ni", "Ni", "Ni", "Ta", "Ta", "Ta", "Ta", "Ni", "Ni", "Ni", "Ni"], "cartesian_positions_angstrom": [[-9.686, 9.066, -18.292], [-2.676, 1.933, -18.3], [-3.696, 6.18, -18.292], [-0.192, 2.655, -18.294], [-7.142, 9.8, -18.261], [-8.662, 4.824, -18.22], [-6.185, 5.495, -18.248], [-1.899, 4.45, -18.285], [3.122, 5.895, -18.28], [0.542, 5.178, -18.286], [-2.919, 8.684, -18.258], [-4.472, 3.701, -18.282], [-5.437, 7.994, -18.23], [-10.438, 6.615, -18.196], [-7.89, 7.332, -18.185], [-1.194, 6.906, -18.216], [0.71, 3.736, -16.333], [-8.516, 10.187, -16.306], [-3.42, 4.74, -16.291], [-4.36, 9.074, -16.211], [-1.69, 3.114, -16.256], [-7.597, 5.891, -16.184], [-5.154, 6.544, -16.2], [-2.796, 7.227, -16.22], [-5.883, 4.021, -16.166], [-10.071, 5.213, -16.118], [-4.044, 2.312, -16.245], [-6.814, 8.438, -16.125], [-0.987, 5.539, -16.132], [1.576, 6.1, -16.09], [0.088, 1.305, -16.043], [-9.374, 7.782, -16.03], [2.119, 4.04, -14.65], [-1.794, 1.88, -14.345], [-1.525, 7.76, -14.281], [-8.47, 4.789, -14.224], [-3.92, 5.745, -14.242], [-10.308, 6.546, -14.103], [-6.379, 6.982, -14.046], [-0.027, 4.405, -12.11], [-3.925, 4.484, -12.092], [-8.01, 9.96, -12.003], [-1.945, 3.003, -11.946], [-5.891, 2.996, -11.97], [-8.077, 4.085, -11.965], [-6.174, 8.462, -11.853], [1.95, 3.125, -11.691], [-2.017, 1.438, -10.063], [-1.943, 7.162, -10.032], [-10.049, 7.062, -9.992], [-0.004, 5.644, -10.056], [-6.047, 6.991, -9.951], [-8.077, 5.628, -10.026], [-8.039, 11.304, -10.029], [-3.942, 5.747, -10.005], [-1.988, 2.824, -8.038], [-6.046, 8.496, -8.009], [-10.026, 8.5, -8.006], [-1.984, 8.533, -8.006], [-3.977, 4.276, -8.027], [0.002, 4.263, -8.013], [-8.036, 4.229, -8.004], [-8.031, 9.923, -7.991], [-6.011, 7.084, -6.011], [-2.004, 7.084, -6.011], [-10.018, 7.084, -6.011], [-2.004, 1.417, -6.011], [-8.014, 5.667, -6.011], [-4.007, 5.667, -6.011], [-8.014, 11.334, -6.011], [0.0, 5.667, -6.011], [-8.014, 4.25, -4.007], [-4.007, 4.25, -4.007], [-8.014, 9.918, -4.007], [0.0, 4.25, -4.007], [-6.011, 8.501, -4.007], [-2.004, 8.501, -4.007], [-10.018, 8.501, -4.007], [-2.004, 2.834, -4.007], [-6.011, 7.084, -2.004], [-2.004, 7.084, -2.004], [-10.018, 7.084, -2.004], [-2.004, 1.417, -2.004], [-8.014, 5.667, -2.004], [-4.007, 5.667, -2.004], [0.0, 0.0, -2.004], [0.0, 5.667, -2.004], [-8.014, 4.25, 0.0], [-4.007, 4.25, 0.0], [-8.014, 9.918, 0.0], [0.0, 4.25, 0.0], [-6.011, 8.501, 0.0], [-2.004, 8.501, 0.0], [-10.018, 8.501, 0.0], [-2.004, 2.834, 0.0], [-6.011, 7.084, 2.004], [-2.004, 7.084, 2.004], [-10.018, 7.084, 2.004], [-2.004, 1.417, 2.004], [-8.014, 5.667, 2.004], [-4.007, 5.667, 2.004], [-8.014, 11.334, 2.004], [0.0, 5.667, 2.004], [-8.014, 4.25, 4.007], [-4.007, 4.25, 4.007], [-8.014, 9.918, 4.007], [0.0, 4.25, 4.007], [-6.011, 8.501, 4.007], [-2.004, 8.501, 4.007], [2.004, 2.834, 4.007], [-2.004, 2.834, 4.007], [-6.011, 7.084, 6.011], [-2.004, 7.084, 6.011], [-10.018, 7.084, 6.011], [-2.004, 1.417, 6.011], [-8.014, 5.667, 6.011], [-4.007, 5.667, 6.011], [-8.014, 11.334, 6.011], [0.0, 5.667, 6.011], [-8.062, 4.177, 7.951], [-8.062, 9.897, 7.992], [-3.981, 4.267, 8.038], [0.055, 4.277, 8.035], [-6.103, 8.532, 7.945], [-1.98, 8.544, 7.987], [-1.935, 2.876, 7.995], [-10.034, 8.397, 8.12], [-4.084, 5.938, 9.803], [-7.834, 11.367, 9.889], [-8.212, 5.624, 9.858], [0.096, 5.795, 9.969], [-6.236, 7.082, 9.897], [-1.806, 1.399, 9.917], [-1.974, 7.153, 9.978], [-9.997, 7.18, 10.229], [-8.038, 4.225, 12.035], [-0.279, 4.604, 12.181], [-0.927, 2.128, 12.178], [-6.92, 6.971, 12.278], [-2.272, 7.97, 12.32], [-4.275, 5.936, 12.348], [-3.58, 2.483, 12.391], [-8.118, 10.508, 12.402], [-8.208, 5.528, 14.089], [0.984, 5.836, 14.12], [0.265, 3.279, 14.141], [-4.988, 8.677, 14.162], [-0.47, 0.792, 14.113], [-9.976, 7.239, 14.189], [-3.991, 4.33, 14.234], [-1.509, 5.102, 14.232], [-9.266, 9.691, 14.225], [-6.724, 10.422, 14.235], [-5.753, 6.211, 14.282], [-6.514, 3.744, 14.294], [-7.507, 8.029, 14.259], [-3.242, 6.888, 14.301], [-0.811, 7.571, 14.333], [-2.191, 2.577, 14.332], [0.554, 1.902, 16.226], [1.296, 4.395, 16.212], [-9.714, 5.828, 16.22], [-8.002, 4.065, 16.282], [-0.416, 6.166, 16.288], [-9.003, 8.282, 16.277], [-5.429, 4.773, 16.318], [-2.952, 5.466, 16.312], [-1.946, 1.186, 16.296], [-6.425, 9.012, 16.306], [-7.213, 6.545, 16.271], [-4.699, 7.256, 16.311], [-1.184, 3.711, 16.306], [-2.212, 7.978, 16.343], [-8.215, 10.762, 16.301], [-3.682, 2.979, 16.352], [-6.174, 7.608, 18.402], [-11.193, 6.186, 18.367], [-0.158, 4.778, 18.397], [-5.156, 3.374, 18.435], [-7.93, 9.361, 18.382], [-0.911, 2.28, 18.383], [-1.899, 6.546, 18.42], [-6.918, 5.13, 18.398], [-5.416, 10.095, 18.403], [1.58, 2.997, 18.374], [0.598, 7.246, 18.412], [-4.401, 5.845, 18.42], [-8.674, 6.889, 18.38], [2.349, 5.457, 18.381], [-2.644, 4.064, 18.416], [-3.658, 8.326, 18.43], [-8.385, 5.504, 20.497], [2.62, 4.075, 20.482], [-2.379, 2.669, 20.507], [-3.37, 6.93, 20.524], [-10.142, 7.259, 20.475], [0.881, 5.841, 20.496], [-4.114, 4.449, 20.53], [-5.125, 8.692, 20.505], [-7.637, 7.973, 20.483], [-0.629, 0.888, 20.484], [-1.618, 5.147, 20.512], [-6.619, 3.735, 20.519], [-6.885, 10.45, 20.482], [0.131, 3.361, 20.484], [-0.857, 7.626, 20.525], [-5.865, 6.211, 20.516], [-6.597, 9.067, 22.573], [0.412, 1.97, 22.582], [-0.591, 6.225, 22.615], [-5.583, 4.829, 22.63], [-8.354, 10.827, 22.597], [-1.338, 3.74, 22.603], [-2.323, 8.016, 22.646], [-7.341, 6.602, 22.606], [-9.85, 5.865, 22.579], [1.155, 4.441, 22.581], [-3.836, 3.039, 22.625], [-4.82, 7.304, 22.62], [-9.104, 8.347, 22.583], [-2.09, 1.248, 22.582], [-3.063, 5.522, 22.629], [-8.075, 4.104, 22.612]]}}, {"contact_face": "(101)", "contact_strains_percent": [6.4, -4.1], "area_angstrom2": 90.8, "formula": "Ni78Se53Ta24Zn50", "electron_barrier_eV": 0.74, "hole_barrier_eV": 1.55, "interface_energy_J_per_m2": 1.42, "rough_electron_barriers_at_the_semiconductors_upper_and_lower_faces_from_the_field_in_its_middle_eV": [0.8, 0.68], "k_mesh": [4, 2, 1], "largest_force_eV_per_angstrom": 0.078, "relaxation_settled": true, "thickest_mixed_layer_angstrom": 0.7, "contact_atoms": 102, "contact_atoms_over_3.6_angstrom_from_the_semiconductors": 61, "structure_from_the_learned_potential": {"lattice_angstrom": [[4.007, 5.667, 0.0], [-12.022, 5.667, 0.0], [-4.716, 3.949, 39.472]], "species": ["Ni", "Ni", "Ni", "Ni", "Ni", "Ni", "Ni", "Ni", "Ni", "Ni", "Ni", "Ni", "Ta", "Ta", "Ta", "Ta", "Ta", "Ta", "Ni", "Ni", "Ni", "Ni", "Ni", "Ni", "Ni", "Ni", "Ni", "Ni", "Ni", "Zn", "Se", "Zn", "Ni", "Se", "Zn", "Se", "Se", "Se", "Se", "Zn", "Zn", "Se", "Se", "Zn", "Zn", "Zn", "Zn", "Zn", "Se", "Zn", "Se", "Se", "Se", "Se", "Se", "Se", "Se", "Zn", "Zn", "Zn", "Zn", "Se", "Se", "Se", "Se", "Zn", "Zn", "Zn", "Zn", "Se", "Se", "Se", "Se", "Zn", "Zn", "Zn", "Zn", "Se", "Se", "Se", "Se", "Zn", "Zn", "Zn", "Zn", "Se", "Se", "Se", "Se", "Zn", "Zn", "Zn", "Zn", "Se", "Se", "Se", "Se", "Zn", "Zn", "Zn", "Zn", "Se", "Se", "Se", "Se", "Zn", "Zn", "Zn", "Zn", "Se", "Se", "Se", "Se", "Zn", "Zn", "Zn", "Zn", "Zn", "Zn", "Zn", "Zn", "Se", "Se", "Se", "Se", "Se", "Se", "Se", "Zn", "Zn", "Zn", "Se", "Ni", "Ni", "Se", "Ni", "Ni", "Ni", "Ni", "Ni", "Ni", "Ni", "Ni", "Ni", "Ni", "Ta", "Ta", "Ta", "Ta", "Ta", "Ta", "Ni", "Ni", "Ni", "Ni", "Ni", "Ni", "Ni", "Ni", "Ni", "Ni", "Ni", "Ni", "Ni", "Ni", "Ni", "Ni", "Ni", "Ni", "Ta", "Ta", "Ta", "Ta", "Ta", "Ta", "Ni", "Ni", "Ni", "Ni", "Ni", "Ni", "Ni", "Ni", "Ni", "Ni", "Ni", "Ni", "Ni", "Ni", "Ni", "Ni", "Ni", "Ni", "Ta", "Ta", "Ta", "Ta", "Ta", "Ta", "Ni", "Ni", "Ni", "Ni", "Ni", "Ni"], "cartesian_positions_angstrom": [[-3.215, 6.177, -16.337], [0.162, 7.229, -16.333], [-0.521, 2.431, -16.304], [-5.927, 9.919, -16.289], [-9.19, 9.017, -16.284], [-6.526, 5.198, -16.28], [-8.648, 6.436, -15.527], [-1.888, 8.444, -15.534], [0.775, 4.568, -15.526], [-7.932, 11.173, -15.506], [-2.564, 3.677, -15.501], [-5.305, 7.355, -15.47], [-1.267, 5.876, -14.783], [-4.067, 9.51, -14.757], [2.006, 6.759, -14.739], [-10.66, 7.693, -14.682], [-7.37, 8.598, -14.635], [-4.605, 4.911, -14.561], [-3.325, 7.111, -14.04], [-6.807, 6.105, -13.974], [-0.664, 3.224, -13.89], [2.553, 4.234, -13.873], [-4.068, 2.392, -13.873], [-10.108, 5.16, -13.833], [-6.309, 3.623, -13.109], [-0.195, 0.803, -13.09], [0.47, 5.604, -13.086], [-2.549, 4.671, -13.085], [-8.818, 7.327, -13.034], [-5.292, 7.525, -12.73], [-8.131, 5.034, -12.375], [-1.679, 6.99, -12.273], [1.201, 2.753, -12.254], [-7.785, 9.98, -12.257], [-2.322, 2.056, -12.196], [-4.39, 4.016, -11.848], [-0.579, 4.102, -11.636], [-10.073, 7.28, -10.229], [-5.927, 7.226, -10.19], [-7.933, 11.374, -10.006], [-8.001, 5.969, -9.984], [-2.041, 1.274, -9.917], [-2.083, 6.983, -9.876], [-4.117, 5.632, -9.902], [-0.07, 5.665, -9.712], [-5.959, 8.511, -8.051], [-9.985, 8.476, -8.044], [-2.035, 2.804, -7.994], [-8.021, 4.358, -8.116], [-2.061, 8.544, -7.975], [-7.977, 9.907, -8.062], [-4.037, 4.199, -7.969], [-0.004, 4.135, -7.893], [-6.011, 7.084, -6.011], [-2.004, 7.084, -6.011], [-10.018, 7.084, -6.011], [-2.004, 1.417, -6.011], [-8.014, 5.667, -6.011], [-4.007, 5.667, -6.011], [-8.014, 11.334, -6.011], [0.0, 5.667, -6.011], [-8.014, 4.25, -4.007], [-4.007, 4.25, -4.007], [-8.014, 9.918, -4.007], [0.0, 4.25, -4.007], [-6.011, 8.501, -4.007], [-2.004, 8.501, -4.007], [-10.018, 8.501, -4.007], [-2.004, 2.834, -4.007], [-6.011, 7.084, -2.004], [-2.004, 7.084, -2.004], [-10.018, 7.084, -2.004], [-2.004, 1.417, -2.004], [-8.014, 5.667, -2.004], [-4.007, 5.667, -2.004], [0.0, 0.0, -2.004], [0.0, 5.667, -2.004], [-8.014, 4.25, 0.0], [-4.007, 4.25, 0.0], [-8.014, 9.918, 0.0], [0.0, 4.25, 0.0], [-6.011, 8.501, 0.0], [-2.004, 8.501, 0.0], [-10.018, 8.501, 0.0], [-2.004, 2.834, 0.0], [-6.011, 7.084, 2.004], [-2.004, 7.084, 2.004], [-10.018, 7.084, 2.004], [-2.004, 1.417, 2.004], [-8.014, 5.667, 2.004], [-4.007, 5.667, 2.004], [-8.014, 11.334, 2.004], [0.0, 5.667, 2.004], [-8.014, 4.25, 4.007], [-4.007, 4.25, 4.007], [-8.014, 9.918, 4.007], [0.0, 4.25, 4.007], [-6.011, 8.501, 4.007], [-2.004, 8.501, 4.007], [2.004, 2.834, 4.007], [-2.004, 2.834, 4.007], [-6.011, 7.084, 6.011], [-2.004, 7.084, 6.011], [-10.018, 7.084, 6.011], [-2.004, 1.417, 6.011], [-8.014, 5.667, 6.011], [-4.007, 5.667, 6.011], [-8.014, 11.334, 6.011], [0.0, 5.667, 6.011], [0.013, 4.206, 7.957], [-4.019, 4.238, 7.992], [-8.001, 9.898, 8.016], [-8.042, 4.246, 8.05], [-2.013, 2.86, 7.993], [-2.014, 8.531, 8.002], [-9.998, 8.487, 8.034], [-6.023, 8.436, 8.064], [0.023, 5.807, 9.733], [-7.974, 5.946, 9.755], [-4.048, 5.781, 9.851], [-8.021, 11.363, 9.948], [-1.977, 1.462, 10.008], [-2.003, 7.104, 10.038], [-10.046, 7.144, 10.119], [-5.985, 7.17, 10.157], [0.309, 4.578, 11.944], [-3.61, 4.34, 11.954], [-7.912, 10.118, 12.08], [1.173, 2.201, 12.443], [-1.691, 6.479, 12.47], [-2.257, 1.518, 12.5], [-4.219, 9.636, 12.685], [-5.357, 5.616, 12.753], [2.215, 4.709, 13.376], [-7.137, 7.104, 13.382], [-1.235, 3.652, 13.425], [-10.415, 5.617, 13.419], [-4.384, 2.739, 13.436], [-3.744, 7.48, 13.479], [0.123, 5.913, 14.132], [-3.214, 5.084, 14.19], [-0.484, 1.232, 14.227], [-6.473, 3.946, 14.284], [-5.77, 8.808, 14.328], [-9.284, 7.774, 14.321], [-7.934, 10.042, 14.969], [-8.522, 5.336, 15.007], [0.698, 3.413, 15.001], [-2.605, 2.404, 15.085], [-5.262, 6.233, 15.101], [-1.895, 7.19, 15.094], [2.018, 5.56, 15.816], [-1.366, 4.624, 15.841], [-4.641, 3.708, 15.875], [-10.67, 6.481, 15.853], [-7.317, 7.555, 15.896], [-3.966, 8.411, 15.925], [-3.376, 5.853, 16.658], [-0.04, 6.718, 16.65], [-6.035, 9.702, 16.646], [-9.406, 8.718, 16.638], [-6.716, 4.902, 16.664], [-0.698, 2.06, 16.661], [-8.128, 10.874, 17.452], [-8.762, 6.182, 17.466], [0.549, 4.251, 17.459], [-2.08, 8.045, 17.513], [-2.771, 3.303, 17.502], [-5.442, 7.114, 17.502], [-7.524, 8.377, 18.285], [-4.184, 9.305, 18.298], [1.171, 1.73, 18.28], [-1.516, 5.492, 18.302], [1.829, 6.44, 18.287], [-4.839, 4.574, 18.302], [-6.253, 10.56, 19.082], [-6.918, 5.828, 19.09], [2.413, 3.925, 19.084], [-0.241, 7.682, 19.097], [-0.911, 2.959, 19.101], [-3.578, 6.758, 19.094], [-0.309, 0.429, 19.9], [-8.98, 7.068, 19.911], [0.35, 5.149, 19.913], [-6.314, 3.278, 19.91], [-2.972, 4.204, 19.922], [-5.639, 8.013, 19.903], [-7.709, 9.262, 20.72], [-8.372, 4.542, 20.725], [0.972, 2.614, 20.736], [-1.7, 6.391, 20.74], [-2.379, 1.664, 20.736], [-5.035, 5.469, 20.731], [-7.095, 6.736, 21.517], [-3.765, 7.646, 21.525], [-10.454, 5.776, 21.528], [-1.104, 3.843, 21.555], [2.214, 4.804, 21.531], [-4.455, 2.917, 21.527], [-5.835, 8.916, 22.31], [-6.516, 4.183, 22.322], [-9.164, 7.99, 22.363], [0.137, 6.037, 22.372], [-0.526, 1.31, 22.329], [-3.195, 5.105, 22.334]]}, "structure_relaxed_in_r2scan": {"lattice_angstrom": [[4.007, 5.667, 0.0], [-12.022, 5.667, 0.0], [-4.715, 3.993, 39.452]], "species": ["Ni", "Ni", "Ni", "Ni", "Ni", "Ni", "Ni", "Ni", "Ni", "Ni", "Ni", "Ni", "Ta", "Ta", "Ta", "Ta", "Ta", "Ta", "Ni", "Ni", "Ni", "Ni", "Ni", "Ni", "Ni", "Ni", "Ni", "Ni", "Ni", "Zn", "Se", "Zn", "Ni", "Se", "Zn", "Se", "Se", "Se", "Se", "Zn", "Zn", "Se", "Se", "Zn", "Zn", "Zn", "Zn", "Zn", "Se", "Zn", "Se", "Se", "Se", "Se", "Se", "Se", "Se", "Zn", "Zn", "Zn", "Zn", "Se", "Se", "Se", "Se", "Zn", "Zn", "Zn", "Zn", "Se", "Se", "Se", "Se", "Zn", "Zn", "Zn", "Zn", "Se", "Se", "Se", "Se", "Zn", "Zn", "Zn", "Zn", "Se", "Se", "Se", "Se", "Zn", "Zn", "Zn", "Zn", "Se", "Se", "Se", "Se", "Zn", "Zn", "Zn", "Zn", "Se", "Se", "Se", "Se", "Zn", "Zn", "Zn", "Zn", "Se", "Se", "Se", "Se", "Zn", "Zn", "Zn", "Zn", "Zn", "Zn", "Zn", "Zn", "Se", "Se", "Se", "Se", "Se", "Se", "Se", "Zn", "Zn", "Zn", "Se", "Ni", "Ni", "Se", "Ni", "Ni", "Ni", "Ni", "Ni", "Ni", "Ni", "Ni", "Ni", "Ni", "Ta", "Ta", "Ta", "Ta", "Ta", "Ta", "Ni", "Ni", "Ni", "Ni", "Ni", "Ni", "Ni", "Ni", "Ni", "Ni", "Ni", "Ni", "Ni", "Ni", "Ni", "Ni", "Ni", "Ni", "Ta", "Ta", "Ta", "Ta", "Ta", "Ta", "Ni", "Ni", "Ni", "Ni", "Ni", "Ni", "Ni", "Ni", "Ni", "Ni", "Ni", "Ni", "Ni", "Ni", "Ni", "Ni", "Ni", "Ni", "Ta", "Ta", "Ta", "Ta", "Ta", "Ta", "Ni", "Ni", "Ni", "Ni", "Ni", "Ni"], "cartesian_positions_angstrom": [[-3.223, 6.182, -16.345], [0.169, 7.222, -16.348], [-0.532, 2.42, -16.3], [-5.926, 9.927, -16.282], [-9.198, 8.985, -16.271], [-6.53, 5.202, -16.278], [-8.647, 6.449, -15.527], [-1.888, 8.438, -15.55], [0.761, 4.552, -15.526], [-7.95, 11.151, -15.498], [-2.562, 3.668, -15.5], [-5.31, 7.367, -15.477], [-1.27, 5.887, -14.803], [-4.058, 9.515, -14.767], [1.998, 6.737, -14.715], [-10.692, 7.682, -14.669], [-7.363, 8.614, -14.655], [-4.595, 4.905, -14.573], [-3.349, 7.121, -14.043], [-6.796, 6.12, -13.977], [-0.667, 3.2, -13.881], [2.534, 4.207, -13.867], [-4.064, 2.363, -13.922], [-10.096, 5.193, -13.831], [-6.289, 3.667, -13.124], [-0.198, 0.783, -13.061], [0.402, 5.595, -13.073], [-2.55, 4.714, -13.084], [-8.83, 7.363, -13.041], [-5.272, 7.487, -12.698], [-8.131, 5.069, -12.38], [-1.676, 7.014, -12.295], [1.187, 2.758, -12.221], [-7.785, 9.945, -12.268], [-2.355, 2.051, -12.192], [-4.366, 3.995, -11.802], [-0.587, 4.081, -11.6], [-10.096, 7.276, -10.211], [-5.92, 7.232, -10.17], [-7.95, 11.366, -10.025], [-8.007, 5.985, -9.992], [-2.042, 1.278, -9.897], [-2.083, 6.985, -9.872], [-4.105, 5.627, -9.913], [-0.065, 5.67, -9.732], [-5.955, 8.519, -8.051], [-9.991, 8.476, -8.055], [-2.032, 2.812, -8.005], [-8.017, 4.365, -8.108], [-2.059, 8.542, -7.994], [-7.981, 9.905, -8.047], [-4.035, 4.203, -7.953], [-0.004, 4.146, -7.884], [-6.011, 7.084, -6.011], [-2.004, 7.084, -6.011], [-10.018, 7.084, -6.011], [-2.004, 1.417, -6.011], [-8.014, 5.667, -6.011], [-4.007, 5.667, -6.011], [-8.014, 11.334, -6.011], [0.0, 5.667, -6.011], [-8.014, 4.25, -4.007], [-4.007, 4.25, -4.007], [-8.014, 9.918, -4.007], [0.0, 4.25, -4.007], [-6.011, 8.501, -4.007], [-2.004, 8.501, -4.007], [-10.018, 8.501, -4.007], [-2.004, 2.834, -4.007], [-6.011, 7.084, -2.004], [-2.004, 7.084, -2.004], [-10.018, 7.084, -2.004], [-2.004, 1.417, -2.004], [-8.014, 5.667, -2.004], [-4.007, 5.667, -2.004], [0.0, 0.0, -2.004], [0.0, 5.667, -2.004], [-8.014, 4.25, 0.0], [-4.007, 4.25, 0.0], [-8.014, 9.918, 0.0], [0.0, 4.25, 0.0], [-6.011, 8.501, 0.0], [-2.004, 8.501, 0.0], [-10.018, 8.501, 0.0], [-2.004, 2.834, 0.0], [-6.011, 7.084, 2.004], [-2.004, 7.084, 2.004], [-10.018, 7.084, 2.004], [-2.004, 1.417, 2.004], [-8.014, 5.667, 2.004], [-4.007, 5.667, 2.004], [-8.014, 11.334, 2.004], [0.0, 5.667, 2.004], [-8.014, 4.25, 4.007], [-4.007, 4.25, 4.007], [-8.014, 9.918, 4.007], [0.0, 4.25, 4.007], [-6.011, 8.501, 4.007], [-2.004, 8.501, 4.007], [2.004, 2.834, 4.007], [-2.004, 2.834, 4.007], [-6.011, 7.084, 6.011], [-2.004, 7.084, 6.011], [-10.018, 7.084, 6.011], [-2.004, 1.417, 6.011], [-8.014, 5.667, 6.011], [-4.007, 5.667, 6.011], [-8.014, 11.334, 6.011], [0.0, 5.667, 6.011], [0.015, 4.197, 7.941], [-4.015, 4.225, 7.97], [-8.002, 9.892, 8.002], [-8.048, 4.247, 8.04], [-2.009, 2.848, 8.011], [-2.019, 8.529, 8.016], [-9.996, 8.477, 8.062], [-6.026, 8.43, 8.082], [0.025, 5.79, 9.733], [-7.99, 5.951, 9.763], [-4.034, 5.747, 9.856], [-8.037, 11.328, 9.983], [-1.982, 1.451, 10.006], [-2.003, 7.086, 10.017], [-10.068, 7.142, 10.14], [-5.977, 7.136, 10.154], [0.301, 4.629, 11.966], [-3.581, 4.287, 11.932], [-7.902, 10.049, 12.064], [1.124, 2.206, 12.485], [-1.687, 6.507, 12.469], [-2.258, 1.473, 12.518], [-4.22, 9.621, 12.687], [-5.349, 5.537, 12.731], [2.234, 4.653, 13.398], [-7.117, 7.071, 13.383], [-1.221, 3.604, 13.414], [-10.426, 5.589, 13.431], [-4.381, 2.755, 13.451], [-3.738, 7.488, 13.468], [0.126, 5.919, 14.147], [-3.236, 5.085, 14.181], [-0.476, 1.229, 14.247], [-6.471, 3.926, 14.293], [-5.767, 8.812, 14.325], [-9.287, 7.794, 14.333], [-7.923, 10.052, 14.989], [-8.503, 5.338, 15.002], [0.696, 3.396, 15.03], [-2.608, 2.397, 15.091], [-5.235, 6.235, 15.088], [-1.898, 7.18, 15.084], [2.016, 5.556, 15.819], [-1.368, 4.616, 15.84], [-4.642, 3.703, 15.885], [-10.663, 6.491, 15.854], [-7.308, 7.566, 15.905], [-3.959, 8.419, 15.928], [-3.378, 5.85, 16.665], [-0.048, 6.706, 16.654], [-6.014, 9.713, 16.651], [-9.397, 8.732, 16.656], [-6.71, 4.919, 16.673], [-0.692, 2.041, 16.675], [-8.123, 10.892, 17.45], [-8.755, 6.192, 17.458], [0.544, 4.249, 17.464], [-2.083, 8.047, 17.511], [-2.773, 3.302, 17.504], [-5.44, 7.12, 17.492], [-7.515, 8.401, 18.272], [-4.177, 9.319, 18.294], [1.179, 1.748, 18.281], [-1.524, 5.494, 18.295], [1.823, 6.45, 18.287], [-4.839, 4.58, 18.297], [-6.241, 10.583, 19.074], [-6.911, 5.843, 19.084], [2.415, 3.945, 19.079], [-0.247, 7.688, 19.096], [-0.912, 2.968, 19.104], [-3.579, 6.769, 19.094], [-0.308, 0.448, 19.892], [-8.971, 7.097, 19.903], [0.346, 5.166, 19.911], [-6.313, 3.289, 19.904], [-2.979, 4.211, 19.922], [-5.635, 8.029, 19.891], [-7.707, 9.283, 20.704], [-8.366, 4.558, 20.713], [0.973, 2.637, 20.729], [-1.708, 6.4, 20.735], [-2.386, 1.68, 20.728], [-5.038, 5.478, 20.725], [-7.09, 6.762, 21.505], [-3.769, 7.664, 21.518], [-10.447, 5.797, 21.504], [-1.106, 3.866, 21.539], [2.219, 4.828, 21.51], [-4.461, 2.931, 21.523], [-5.833, 8.942, 22.29], [-6.52, 4.198, 22.317], [-9.164, 8.023, 22.343], [0.142, 6.074, 22.355], [-0.524, 1.35, 22.32], [-3.203, 5.12, 22.329]]}}], "notes_on_the_results": {"notes": ["in cells 1 and 2 the two interfaces together are rich in the semiconductor's anions, as the search could choose among a face's endings and add atoms; a real contact with fewer to draw on could have another barrier", "the chemical potentials given are in the middle of the range that the two crystals allow; the search could add or remove atoms at those, as if from a reservoir, and the interface energy includes what that gained; had the two crystals been their only source, with pure elements left over, the same cells would give about 2.0 J/m², or less if those elements reacted in turn", "the calculated gap is 0.2 to 0.4 eV narrower than the measured one"]}, "run_times": ["structure search with the learned potential PET-MAD, 6 runs (99 to 223 atoms): 405 to 1,254 s each on 16 vCPUs (AMD EPYC, Intel Xeon).", "r²SCAN relaxation in our DFT code (106 atoms): 239 s on 16 vCPUs (Intel Xeon).", "r²SCAN single point in our DFT code (106 atoms): 801 s on 16 vCPUs (Intel Xeon).", "r²SCAN relaxation in our DFT code, 2 runs (205 to 223 atoms): 353 to 395 s each on 60 vCPUs (AMD EPYC, Intel Xeon).", "r²SCAN single point in our DFT code, 2 runs (205 to 223 atoms): 248 to 252 s each on 60 vCPUs (AMD EPYC)."]}